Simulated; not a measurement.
{"formula": "Ba2Zn3Ge", "space_group": "Fmmm", "property": "electric field gradients and quadrupole couplings", "method": {"name": "r²SCAN", "program": "dft", "known_error": "In our tests on 74 crystals, 83 quadrupole couplings of various elements lay typically 10% from the measured ones, and within 25% four times in five, though small ones can be far off."}, "notes": ["The gradients are for atoms at rest. Vzz is the tensor's principal value of largest size. A coupling is the size of eQVzz/h, for the isotope's tabulated quadrupole moment Q (Stone, IAEA, INDC(NDS)-0833, 2021). A site's number counts its element's sites in the structure's order."], "caution": "Some of these results are doubtful; see the notes after them.", "values": {"sites": {"Ba1": {"Vzz_1e21_V_per_m2": 7.37, "asymmetry": 0.83, "isotope": "137Ba", "quadrupole_coupling_size_MHz": 42.0, "highest_NQR_line_MHz": 23.3}, "Ba2": {"Vzz_1e21_V_per_m2": -5.9, "asymmetry": 0.01, "isotope": "137Ba", "quadrupole_coupling_size_MHz": 33.7, "highest_NQR_line_MHz": 16.8}, "Zn1": {"Vzz_1e21_V_per_m2": 9.14, "asymmetry": 0.39, "Vzz_axis": "along b", "isotope": "67Zn", "quadrupole_coupling_size_MHz": 26.9, "highest_NQR_line_MHz": 7.86}, "Zn2": {"Vzz_1e21_V_per_m2": 7.18, "asymmetry": 0.53, "Vzz_axis": "along b", "isotope": "67Zn", "quadrupole_coupling_size_MHz": 21.2, "highest_NQR_line_MHz": 6.06}, "Ge": {"Vzz_1e21_V_per_m2": -2.18, "asymmetry": 0.45, "isotope": "73Ge", "quadrupole_coupling_size_MHz": 10.3, "highest_NQR_line_MHz": 1.7}}}, "structure": {"cell": {"a": 9.073, "b": 9.547, "c": 15.536}, "sites": [["Ba", "8f", 0.25, 0.25, 0.25], ["Ba", "8h", 0, 0.2315, 0], ["Zn", "8i", 0, 0, 0.1716], ["Zn", "16n", 0.2403, 0, 0.416], ["Ge", "8i", 0, 0, 0.3349]], "relaxed_in": "r²SCAN", "starting_structure": "a calculated one from the Alexandria database"}, "ground_state": {"method": "r²SCAN", "program": "dft", "energy_above_hull_meV_per_atom": 58, "magnetic_order": "none"}, "notes_on_the_results": {"notes": ["At Ba1, Ba2 and Ge, a coarser mesh of k-points may change the gradient by up to a quarter, or by 0.04 × 10²¹ V/m² where it is small.", "Where the asymmetry is near 1, Vzz's sign and axis say little."]}, "run_times": {"this_property": ["r²SCAN single point with electric field gradients, 2 runs (12 atoms): 15 s (288 k-points) and 20 s (576 k-points) on 16 vCPUs (AMD EPYC)."]}}